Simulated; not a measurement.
{"title": "Oxidant's insertion, on α-cristobalite SiO₂(101) with 4.9 single silanols per nm²: first SiH₃(NiPr₂) binds at O–H and loses NiPr₂ as HNiPr₂; and in this step H₂O₂ puts one oxygen into the grafted atom's bond to H", "sort": "oxidant's insertion", "process": "Steps of this sort occur in a co-reactant's half-cycle of atomic layer deposition. These molecules and this surface are one of many combinations that were calculated for comparison, and need not be a working process.", "equation": "O–SiH₃* + H₂O₂ → O–SiH₂(OH)* + H₂O", "notation": "A star marks what is bound to the surface. The atoms before a grafted atom count the surface's hydrogens that its ligands have taken, and it may be bonded to more. NiPr₂ is diisopropylamido.", "surface": "α-cristobalite SiO₂(101) with 4.9 single silanols per nm², carrying the product of O–H* + SiH₃(NiPr₂) → O–SiH₃* + HNiPr₂. Its Si atom is bonded to one O of the face's own", "molecules": ["SiH₃(NiPr₂), (diisopropylamino)silane (DIPAS)", "H₂O₂, hydrogen peroxide"], "series": [{"series": "on α-cristobalite SiO₂(101) with 4.9 single silanols per nm²: first SiH₃(NiPr₂) binds at O–H and loses NiPr₂ as HNiPr₂; and in this step a molecule puts one oxygen into the grafted atom's bond to H", "what_changes": "the molecule", "here": "H₂O₂"}], "method": {"slab": "The slab was cut from the bulk crystal, with two sheets of tetrahedra. Its lowest layers are held at the bulk's places, and their cut bonds are capped with H. Its top was annealed with the learned potential PET-MAD-S 1.6, and r²SCAN+rVV10 then chose among several forms. The cell has r²SCAN+rVV10's own lattice constants. For this record DFT relaxed all but the 40 held atoms of the slab's 115 (Si₃₃H₁₈O₆₄), in a periodic cell of 12.86 by 12.86 Å at 99° (1.63 nm²) that is 25 Å high.", "dft": "Plane-wave PAW DFT in our DFT code, with a cutoff of 540 eV (around which the plane waves fade out), the Γ point alone, Gaussian smearing of 0.01 eV and a dipole correction. Each gas is one molecule in a box, at the same cutoff. Structures were converged on r²SCAN+rVV10's own forces, to 0.03 eV/Å unless a doubt says otherwise, by our optimiser, in which a learned potential only chooses the next point. Each energy is then a single point with a search for lower electronic states, magnetic ones included. The values in HSE06-D3(BJ), rev-vdW-DF2, RPBE and ωB97M-V are such single points on r²SCAN+rVV10's structures, and not those methods' own minima or saddles. RPBE has no dispersion term, so can put a state that dispersion binds, as it does a large adsorbed molecule, far too high.", "search": "Paths were searched with the potential PET-MAD (PET-MAD-S 1.6, learned from r²SCAN without spin), with D3(BJ) added. From 3 choices of reacting atoms it relaxed 224 poses with the bonds half made, tried to climb from 39 of them to saddles, and drove the bonds from 20 other starts, and found 6 paths, repeats included. A second learned potential made 184 further searches for saddles and relaxed 200 poses of the adsorbed gas. The path that is given began as the second potential's proposal. 6 of the lowest paths were then tried in DFT. The record gives one that runs downhill from the gas if there is one, and otherwise the lowest, preferring those without side reactions. Each saddle has a negative curvature in DFT, and was followed down on both sides. A lower path, or another reaction altogether, may exist. Any barrier between the gas and the path's start wasn't searched for in DFT.", "clusters": "A value “on a cluster” is the slab's in ωB97M-V, plus the named method's less ωB97M-V's on H6O3Si, which is cut from each structure around the reacting atoms, with H on its 1 cut bonds. A gas is its own cluster. Those runs are our DFT code's, all-electron and scalar-relativistic, with the functionals in x2c-TZVPPall with added diffuse functions, and with no counterpoise correction. CCSD(T) is on restricted Hartree–Fock orbitals, with a frozen core and frozen natural orbitals, in x2c-TZVPPall, and MP2 adds the step to x2c-QZVPPall with diffuse functions, without extrapolating. Whatever the cluster leaves out, such as most of a molecule's binding by dispersion, stays the hybrid's. As a test of the cut, the change from r²SCAN+rVV10 to ωB97M-V in the reaction energy differs by 0.03 eV between cluster and slab, or 1% of that value.", "zero_point_terms": "They are harmonic, from the vibrations of 9 atoms at and around the reacting bonds, with all the others held. Each is for r²SCAN+rVV10's own states, and needn't suit a method whose value is between others.", "warnings": "The optimiser's points go through the program's interface for dynamics, which can warn of a trajectory's energy whenever the search jumps to an unrelated structure. A real change of electronic state at a given structure shows against its single point, and is then listed as a doubt."}, "known_errors": ["This sort of step hasn't been checked against measurements. Where 17 of our saddles' energies from the gas were set against experiments, mostly for small molecules on silicon and metals, r²SCAN+rVV10 was off by 0.38 eV on average (70% of their mean size), and too low in 16. On the same structures the error was 0.30 eV (55%) in rev-vdW-DF2, 0.28 eV (51%) in RPBE.", "In 97 random steps of this kind, searched with one potential, a second search with twice the tries found a path more than 0.1 eV lower, or one with no barrier, in 16, where barriers averaged 0.9 eV. Three slower ones hadn't ended, and neither search can find a mechanism that wasn't among its routes.", "On our structures, mostly of non-metals, VASP's single points repeated 133 of r²SCAN+rVV10's barriers to 0.008 eV on average (1% of their mean size), and 159 reaction energies to 0.012 eV (1%). A finer k-mesh moved such values by under 0.01 eV on average (under 1%), and by 0.17 eV at most.", "Energies are electronic ones, extrapolated to no smearing, with no zero-point, thermal or entropy terms and no spin–orbit coupling. They hold for this slab and coverage, and the slab's size wasn't varied for this case."], "reacting_bonds": {"site_and_mechanism": "with the oxygen entering the bond", "bonds_to_form": ["Si112–O116", "H114–O116", "H118–O117"], "bonds_to_break": ["Si112–H114", "O116–O117", "O116–H118"]}, "outcome": "Two saddles were found on the path.", "values": [{"quantity": "barrier", "definition": "The energy of saddle 1 less that of the path's start. The barrier leaves out saddle 2, since intermediate 1 already has the bonding of the path's end, but for which of some like atoms is which.", "eV": {"r²SCAN+rVV10": 0.68, "CCSD(T) on a cluster": null, "HSE06-D3(BJ)": 1.11, "rev-vdW-DF2": 0.55, "RPBE": 0.72, "ωB97M-V": 1.45}, "agreement": "The slab's 4 methods with dispersion span 0.90 eV, or 132% of r²SCAN+rVV10's value.", "zero_point_term_to_add_eV": {"r²SCAN+rVV10": -0.08}}, {"quantity": "saddle's energy from the gas", "definition": "The energy of saddle 1 less that of the reactants apart. It's negative where the saddle lies below the gas's level.", "eV": {"r²SCAN+rVV10": -0.03, "CCSD(T) on a cluster": null, "HSE06-D3(BJ)": 0.46, "rev-vdW-DF2": -0.1, "RPBE": 0.47, "ωB97M-V": 0.79}, "agreement": "The slab's 4 methods with dispersion disagree on the sign, and span 0.89 eV.", "zero_point_term_to_add_eV": {"r²SCAN+rVV10": 0.0}}, {"quantity": "reverse barrier", "definition": "The energy of saddle 1 less that of intermediate 1. It's the largest such rise on the way back from the path's end.", "eV": {"r²SCAN+rVV10": 5.51, "CCSD(T) on a cluster": null, "HSE06-D3(BJ)": 5.95, "rev-vdW-DF2": 5.15, "RPBE": 5.28, "ωB97M-V": 6.27}, "agreement": "The slab's 4 methods with dispersion span 1.12 eV, or 20% of r²SCAN+rVV10's value.", "zero_point_term_to_add_eV": {"r²SCAN+rVV10": -0.16}}, {"quantity": "adsorption energy", "definition": "The energy of the path's start less that of the reactants apart. It's negative where the gas binds, before it reacts. Only places near the reacting sites were searched.", "eV": {"r²SCAN+rVV10": -0.7, "CCSD(T) on a cluster": -0.66, "HSE06-D3(BJ)": -0.65, "rev-vdW-DF2": -0.65, "RPBE": -0.25, "ωB97M-V": -0.66}, "agreement": "The slab's 4 methods with dispersion agree on the sign, and span 0.05 eV, or 7% of r²SCAN+rVV10's value. RPBE, without dispersion, has the same sign as r²SCAN+rVV10.", "zero_point_term_to_add_eV": {"r²SCAN+rVV10": 0.07}}, {"quantity": "reaction energy", "definition": "The energy of the products apart less that of the reactants apart. It's negative where the step releases energy. The surface after was relaxed from this path's end, and may not be in its lowest form.", "eV": {"r²SCAN+rVV10": -5.05, "CCSD(T) on a cluster": -5.12, "HSE06-D3(BJ)": -5.02, "rev-vdW-DF2": -4.78, "RPBE": -4.54, "ωB97M-V": -5.07}, "agreement": "The slab's 4 methods with dispersion agree on the sign, and span 0.29 eV, or 6% of r²SCAN+rVV10's value. RPBE, without dispersion, has the same sign as r²SCAN+rVV10.", "zero_point_term_to_add_eV": {"r²SCAN+rVV10": 0.06}}, {"quantity": "reaction energy before anything leaves", "definition": "The energy of the path's end less that of the reactants apart.", "eV": {"r²SCAN+rVV10": -5.51, "CCSD(T) on a cluster": -5.52, "HSE06-D3(BJ)": -5.47, "rev-vdW-DF2": -5.24, "RPBE": -4.8, "ωB97M-V": -5.46}, "agreement": "The slab's 4 methods with dispersion agree on the sign, and span 0.27 eV, or 5% of r²SCAN+rVV10's value. RPBE, without dispersion, has the same sign as r²SCAN+rVV10.", "zero_point_term_to_add_eV": {"r²SCAN+rVV10": 0.16}}, {"quantity": "desorption energy of what leaves", "definition": "The energy of the products apart less that of the path's end. It includes the surface's relaxation afterwards, and no barrier to it was searched for.", "eV": {"r²SCAN+rVV10": 0.46, "CCSD(T) on a cluster": 0.4, "HSE06-D3(BJ)": 0.45, "rev-vdW-DF2": 0.46, "RPBE": 0.26, "ωB97M-V": 0.39}, "agreement": "The slab's 4 methods with dispersion agree on the sign, and span 0.07 eV, or 15% of r²SCAN+rVV10's value. RPBE, without dispersion, has the same sign as r²SCAN+rVV10.", "zero_point_term_to_add_eV": {"r²SCAN+rVV10": -0.1}}], "rate_constants": {"about": "log₁₀ of rates in s⁻¹ over one saddle at one site, by harmonic transition-state theory. Each takes its method's energies, and r²SCAN+rVV10's quantum vibrations of the atoms that the zero-point terms cover, with those under 50 cm⁻¹ raised to that. The spread is that of the methods with dispersion. It isn't the whole error, since tunnelling, other paths, anharmonic motion and the other atoms' entropy are left out. None is given where a barrier is too low for the theory, or from a molecule that the method binds by under 3kT. They haven't been checked against measurements, and aren't rates of growth or etching.", "tables": [{"of": "From the gas over saddle 1. It's for a free site and an ideal gas at 1 Torr, and holds while adsorbed molecules mostly desorb again. None is given where they would mostly fill the site.", "rates": [{"celsius": 100, "log10_per_second": {"r²SCAN+rVV10": 0.8, "HSE06-D3(BJ)": -5.7, "rev-vdW-DF2": 1.8, "RPBE": -5.9, "ωB97M-V": -10.2}, "spread_in_decades": 12.0}, {"celsius": 200, "log10_per_second": {"r²SCAN+rVV10": 0.7, "HSE06-D3(BJ)": -4.5, "rev-vdW-DF2": 1.5, "RPBE": -4.6, "ωB97M-V": -8.0}, "spread_in_decades": 9.5}, {"celsius": 300, "log10_per_second": {"r²SCAN+rVV10": 0.6, "HSE06-D3(BJ)": -3.6, "rev-vdW-DF2": 1.3, "RPBE": -3.7, "ωB97M-V": -6.5}, "spread_in_decades": 7.8}, {"celsius": 400, "log10_per_second": {"r²SCAN+rVV10": 0.6, "HSE06-D3(BJ)": -3.0, "rev-vdW-DF2": 1.2, "RPBE": -3.1, "ωB97M-V": -5.5}, "spread_in_decades": 6.7}]}, {"of": "From the path's start over saddle 1. The molecule can desorb instead, so this doesn't rank gases by how readily they react.", "rates": [{"celsius": 100, "log10_per_second": {"r²SCAN+rVV10": 3.4, "HSE06-D3(BJ)": -2.4, "rev-vdW-DF2": 5.2, "RPBE": 2.8, "ωB97M-V": -7.0}, "spread_in_decades": 12.2}, {"celsius": 200, "log10_per_second": {"r²SCAN+rVV10": 5.1, "HSE06-D3(BJ)": 0.5, "rev-vdW-DF2": 6.5, "RPBE": 4.6, "ωB97M-V": -3.1}, "spread_in_decades": 9.6}, {"celsius": 300, "log10_per_second": {"r²SCAN+rVV10": 6.2, "HSE06-D3(BJ)": 2.4, "rev-vdW-DF2": 7.3, "RPBE": 5.8, "ωB97M-V": -0.6}, "spread_in_decades": 7.9}, {"celsius": 400, "log10_per_second": {"r²SCAN+rVV10": 7.0, "HSE06-D3(BJ)": 3.7, "rev-vdW-DF2": 7.9, "RPBE": 6.6, "ωB97M-V": 1.2}, "spread_in_decades": 6.7}]}, {"of": "Backwards from intermediate 1 over saddle 1. The molecule can desorb instead, so this doesn't rank gases by how readily they react.", "rates": [{"celsius": 100, "log10_per_second": {"r²SCAN+rVV10": -60.3, "HSE06-D3(BJ)": -66.2, "rev-vdW-DF2": -55.5, "RPBE": -57.2, "ωB97M-V": -70.6}, "spread_in_decades": 15.1}, {"celsius": 200, "log10_per_second": {"r²SCAN+rVV10": -45.0, "HSE06-D3(BJ)": -49.7, "rev-vdW-DF2": -41.2, "RPBE": -42.6, "ωB97M-V": -53.2}, "spread_in_decades": 12.0}, {"celsius": 300, "log10_per_second": {"r²SCAN+rVV10": -35.1, "HSE06-D3(BJ)": -39.0, "rev-vdW-DF2": -32.0, "RPBE": -33.1, "ωB97M-V": -41.8}, "spread_in_decades": 9.8}, {"celsius": 400, "log10_per_second": {"r²SCAN+rVV10": -28.1, "HSE06-D3(BJ)": -31.4, "rev-vdW-DF2": -25.4, "RPBE": -26.4, "ωB97M-V": -33.8}, "spread_in_decades": 8.4}]}]}, "notes": ["Where two minima follow each other on the path, the saddle between them wasn't located. They can differ in conformation or in bonding.", "A separate search over sites and conformers found no product of this equation alone that lies more than 0.05 eV below this path's.", "CCSD(T) on a cluster gave no energy for saddle 1. A closed shell or a doublet on the cluster can't stand for the slab's spin."], "states": {"about": "All of these are r²SCAN+rVV10's, unless a key names another method. An atom's number is its place in the cell, and a bonded neighbour is any atom within about 1.3 times the sum of the covalent radii, which at a saddle can be a mere contact. Energies count from the surface before the step, with any arriving gas far away. An imaginary wavenumber is from DFT's curvature along a direction that the optimiser's model gave, so its size is a lower limit. Stiff vibrations are the harmonic ones above 1300 cm⁻¹, of the atoms around the reacting bonds alone. A slab's gap and edges are those of the whole thin slab at its k-points, surface states and underside included, so they aren't the material's own. Where a molecule has no bound empty level, its LUMO is a state of its box. The dipole is the whole cell's, and is positive where its positive end is on top.", "in_order": [{"state": "the surface before the step", "is": "a minimum", "lengths_Å": {"Si112–H114": 1.48}, "stiff_vibrations_per_cm": [2198, 2236, 2249], "bonded_neighbours_Å": {"Si112": "H114 1.48, H115 1.48, H113 1.49, O98 1.63", "H114": "Si112 1.48"}, "bader_charges_e": {"Si112": 2.96, "H114": -0.69}, "gap_eV": {"r²SCAN+rVV10": 6.61, "HSE06-D3(BJ)": 7.53}, "band_edges_from_the_vacuum_eV": {"r²SCAN+rVV10": {"highest_filled": -8.12, "lowest_empty": -1.51}, "HSE06-D3(BJ)": {"highest_filled": -8.85, "lowest_empty": -1.31}}, "dipole_e_Å": 0.01}, {"state": "the arriving gas", "is": "a molecule of H₂O₂", "lengths_Å": {"H118–O117": 1.88, "O116–O117": 1.45, "O116–H118": 0.97}, "stiff_vibrations_per_cm": [1332, 1444, 3758, 3761], "bonded_neighbours_Å": {"O116": "H118 0.97, O117 1.45", "O117": "H119 0.97, O116 1.45", "H118": "O116 0.97"}, "bader_charges_e": {"O116": -0.57, "O117": -0.57, "H118": 0.57}, "homo_lumo_gap_eV": {"r²SCAN+rVV10": 5.92, "HSE06-D3(BJ)": 7.33}}, {"state": "the path's start", "is": "a minimum", "energy_eV": -0.7, "lengths_Å": {"Si112–O116": 3.0, "H114–O116": 2.79, "H118–O117": 1.88, "Si112–H114": 1.48, "O116–O117": 1.45, "O116–H118": 0.98}, "stiff_vibrations_per_cm": [1342, 1552, 2206, 2243, 2254, 3407, 3759], "bonded_neighbours_Å": {"Si112": "H113 1.48, H114 1.48, H115 1.49, O98 1.65", "H114": "Si112 1.48", "O116": "H118 0.98, O117 1.45", "O117": "H119 0.97, O116 1.45", "H118": "O116 0.98"}, "bader_charges_e": {"Si112": 2.96, "H114": -0.7, "O116": -0.6, "O117": -0.62, "H118": 0.63, "sum over the atoms from the gas": 0.0}, "gap_eV": {"r²SCAN+rVV10": 5.79, "HSE06-D3(BJ)": 7.02}, "dipole_e_Å": 0.11}, {"state": "saddle 1", "is": "a saddle", "energy_eV": -0.03, "lengths_Å": {"Si112–O116": 1.86, "H114–O116": 1.64, "H118–O117": 2.03, "Si112–H114": 1.61, "O116–O117": 1.77, "O116–H118": 1.01}, "angles_deg": {"H114–Si112–O116": 56, "O117–O116–Si112": 125, "H118–O116–Si112": 111, "Si112–H114–O116": 70, "O117–O116–H114": 175, "H118–O116–H114": 86, "O116–O117–H118": 30, "O116–H118–O117": 61}, "imaginary_wavenumber_per_cm": 483, "stiff_vibrations_per_cm": [1344, 1673, 2083, 2262, 2924, 3790], "bonded_neighbours_Å": {"Si112": "H113 1.47, H115 1.51, H114 1.61, O98 1.64, O116 1.86", "H114": "Si112 1.61", "O116": "H118 1.01, Si112 1.86", "O117": "H119 0.97", "H118": "O116 1.01"}, "bader_charges_e": {"Si112": 3.01, "H114": -0.36, "O116": -0.88, "O117": -0.8, "H118": 0.67}, "gap_eV": {"r²SCAN+rVV10": 3.1, "HSE06-D3(BJ)": 3.95}, "dipole_e_Å": 0.13}, {"state": "intermediate 1", "is": "a minimum", "energy_eV": -5.53, "lengths_Å": {"Si112–O116": 3.69, "H114–O116": 0.96, "H118–O117": 2.99, "Si112–H114": 4.17, "O116–O117": 2.62, "O116–H118": 0.98}, "stiff_vibrations_per_cm": [1648, 2236, 2252, 3144, 3519, 3872], "bonded_neighbours_Å": {"Si112": "H113 1.48, H115 1.48, O98 1.63, O117 1.63", "H114": "O116 0.96", "O116": "H114 0.96, H118 0.98", "O117": "H119 0.99, Si112 1.63", "H118": "O116 0.98"}, "bader_charges_e": {"Si112": 3.1, "H114": 0.58, "O116": -1.2, "O117": -1.5, "H118": 0.64}, "gap_eV": {"r²SCAN+rVV10": 6.49, "HSE06-D3(BJ)": 7.39}, "dipole_e_Å": 0.2, "other_bonds_since_the_reactants": "Si112–O117 formed"}, {"state": "intermediate 2", "is": "a minimum", "energy_eV": -5.4, "lengths_Å": {"Si112–O116": 3.19, "H114–O116": 0.97, "H118–O117": 3.84, "Si112–H114": 3.38, "O116–O117": 3.25, "O116–H118": 0.96}, "other_bonds_since_the_reactants": "Si112–O117 formed"}, {"state": "saddle 2", "is": "a saddle", "energy_eV": -4.09, "lengths_Å": {"Si112–O116": 1.75, "H114–O116": 1.0, "H118–O117": 1.36, "Si112–H114": 2.46, "O116–O117": 2.23, "O116–H118": 1.09}, "angles_deg": {"H114–Si112–O116": 20, "O117–O116–Si112": 62, "H118–O116–Si112": 89, "Si112–H114–O116": 36, "O117–O116–H114": 139, "H118–O116–H114": 123, "O116–O117–H118": 22, "O116–H118–O117": 131}, "imaginary_wavenumber_per_cm": 639, "stiff_vibrations_per_cm": [1369, 2173, 2270, 2302, 3029, 3853], "bonded_neighbours_Å": {"Si112": "H113 1.47, H115 1.47, O98 1.67, O116 1.75, O117 2.08", "H114": "O116 1.00", "O116": "H114 1.00, H118 1.09, Si112 1.75", "O117": "H119 0.96, Si112 2.08", "H118": "O116 1.09"}, "bader_charges_e": {"Si112": 3.09, "H114": 0.68, "O116": -1.42, "O117": -1.3, "H118": 0.66}, "gap_eV": {"r²SCAN+rVV10": 6.1, "HSE06-D3(BJ)": 7.02}, "dipole_e_Å": 0.22}, {"state": "the path's end", "is": "a minimum", "energy_eV": -5.51, "lengths_Å": {"Si112–O116": 1.64, "H114–O116": 0.98, "H118–O117": 0.98, "Si112–H114": 2.26, "O116–O117": 2.7, "O116–H118": 1.74}, "stiff_vibrations_per_cm": [1648, 2232, 2260, 3375, 3440, 3866], "bonded_neighbours_Å": {"Si112": "H113 1.48, H115 1.48, O98 1.63, O116 1.64", "H114": "O116 0.98", "O116": "H114 0.98, Si112 1.64", "O117": "H119 0.96, H118 0.98", "H118": "O117 0.98"}, "bader_charges_e": {"Si112": 3.1, "H114": 0.65, "O116": -1.49, "O117": -1.2, "H118": 0.64}, "gap_eV": {"r²SCAN+rVV10": 6.46, "HSE06-D3(BJ)": 7.37}, "dipole_e_Å": 0.19}, {"state": "the surface after the step", "is": "a minimum", "lengths_Å": {"Si112–O116": 1.64, "H114–O116": 0.97, "Si112–H114": 2.21}, "stiff_vibrations_per_cm": [2244, 2275, 3627], "bonded_neighbours_Å": {"Si112": "H113 1.47, H115 1.48, O98 1.62, O116 1.64", "H114": "O116 0.97", "O116": "H114 0.97, Si112 1.64"}, "bader_charges_e": {"Si112": 3.1, "H114": 0.64, "O116": -1.46}, "gap_eV": {"r²SCAN+rVV10": 6.61, "HSE06-D3(BJ)": 7.54}, "band_edges_from_the_vacuum_eV": {"r²SCAN+rVV10": {"highest_filled": -8.11, "lowest_empty": -1.5}, "HSE06-D3(BJ)": {"highest_filled": -8.84, "lowest_empty": -1.3}}, "dipole_e_Å": -0.04}, {"state": "the leaving gas", "is": "a molecule of H₂O", "lengths_Å": {"H118–O117": 0.96}, "stiff_vibrations_per_cm": [1642, 3812, 3915], "bonded_neighbours_Å": {"O117": "H118 0.96, H119 0.96", "H118": "O117 0.96"}, "bader_charges_e": {"O117": -1.14, "H118": 0.57}, "homo_lumo_gap_eV": {"r²SCAN+rVV10": 7.22, "HSE06-D3(BJ)": 7.97}}]}, "structures": {"about": "Positions in Å of the reacting groups and the atoms that hold them, with the vacuum along +z. The slab is periodic in its plane, so two bonded atoms may be printed a cell apart. The minima and saddles are r²SCAN+rVV10's.", "the path's start": "O98 1.23 11.24 13.85; Si112 0.46 11.16 15.30; H113 0.19 12.52 15.80; H114 1.27 10.39 16.27; H115 -0.83 10.45 15.09; O116 3.05 12.51 15.96; O117 3.20 13.87 15.47; H118 3.70 12.06 15.37; H119 3.55 14.31 16.25", "saddle 1": "O98 1.30 11.28 13.83; Si112 1.42 10.81 15.40; H113 0.51 11.53 16.31; H114 2.81 10.31 16.03; H115 0.95 9.38 15.35; O116 2.85 11.92 15.80; O117 2.96 13.64 15.40; H118 3.64 11.75 15.18; H119 3.05 13.94 16.32", "saddle 2": "O98 1.35 10.71 14.03; Si112 1.18 11.98 15.10; H113 0.66 12.96 14.14; H114 3.63 11.79 15.04; H115 0.31 11.44 16.16; O116 2.85 11.97 15.64; O117 1.55 13.69 16.23; H118 2.67 12.93 16.13; H119 1.13 13.77 17.09", "the path's end": "O98 1.19 11.24 13.84; Si112 1.47 11.13 15.44; H113 0.40 11.83 16.18; H114 3.65 11.72 15.30; H115 1.55 9.70 15.80; O116 2.85 11.91 15.84; O117 2.73 14.60 16.11; H118 2.84 13.62 16.15; H119 2.53 14.88 17.00"}, "run_times": ["search for the lowest product with the learned potential PET-MAD and D3(BJ), 2 runs (119 to 137 atoms): 696 to 869 s each on 16 vCPUs (AMD EPYC).", "first guesses at the step's saddles with the learned potential PET-MAD and D3(BJ), 2 runs (119 to 137 atoms): 339 to 458 s each on 16 vCPUs (Intel Xeon).", "relaxations with a learned potential, and not DFT, 3 runs (115 to 119 atoms): 38 to 62 s each on one shared H100.", "checks of the proposed structures with the learned potential PET-MAD and D3(BJ), 3 runs (119 to 137 atoms): 50 to 514 s each on 8 vCPUs (AMD EPYC, Intel Xeon).", "r²SCAN+rVV10 relaxation in our DFT code, with the learned potential PET-MAD choosing the steps, 16 runs (112 to 119 atoms): 25 to 318 s each on 16 vCPUs (AMD EPYC, Intel Xeon).", "r²SCAN+rVV10 single point in our DFT code, with a search for lower electronic states, 22 runs (112 to 119 atoms): 39 to 281 s each on 16 vCPUs (AMD EPYC, Intel Xeon).", "r²SCAN+rVV10 relaxation of a molecule in our DFT code, with the learned potential PET-MAD choosing the steps, 3 runs (3 to 25 atoms): 18 to 45 s each on 8 vCPUs (AMD EPYC, Intel Xeon).", "r²SCAN+rVV10 single point of a molecule in our DFT code, with a search for lower electronic states, 3 runs (3 to 25 atoms): 17 to 52 s each on 8 vCPUs (AMD EPYC, Intel Xeon).", "search for the step's paths with the learned potential PET-MAD and D3(BJ) (119 atoms): 9,910 s on 16 vCPUs (Intel Xeon).", "searches for saddles and their ends with a learned potential, and not DFT, 3 runs (119 atoms): 51 to 431 s each on one shared H100.", "turning groups about their bonds, with no energies: 2 s on 4 vCPUs (Intel Xeon).", "r²SCAN+rVV10 search for saddles and their ends in our DFT code, with the learned potential PET-MAD choosing the steps (119 atoms): 1,637 s on 16 vCPUs (AMD EPYC).", "rev-vdW-DF2 single point of a molecule in our DFT code, with a search for lower electronic states, 2 runs (3 to 4 atoms): 15 to 29 s each on 8 vCPUs (AMD EPYC, Intel Xeon).", "RPBE single point of a molecule in our DFT code, with a search for lower electronic states, 2 runs (3 to 4 atoms): 8 s each on 8 vCPUs (AMD EPYC).", "HSE06-D3(BJ) single point of a molecule in our DFT code, with a search for lower electronic states, 2 runs (3 to 4 atoms): 13 to 15 s each on 8 vCPUs (AMD EPYC).", "ωB97M-V single point of a molecule in our DFT code, with a search for lower electronic states, 2 runs (3 to 4 atoms): 37 to 44 s each on 8 vCPUs (AMD EPYC).", "rev-vdW-DF2 single point in our DFT code, with a search for lower electronic states (115 atoms): 32 s on 16 vCPUs (AMD EPYC).", "RPBE single point in our DFT code, with a search for lower electronic states (115 atoms): 32 s on 16 vCPUs (AMD EPYC).", "HSE06-D3(BJ) single point in our DFT code, with a search for lower electronic states (115 atoms): 16 s on one H200.", "ωB97M-V single point in our DFT code, with a search for lower electronic states (115 atoms): 24 s on one H200.", "rev-vdW-DF2 single points on 6 structures in our DFT code, with a search for lower electronic states (119 atoms): 444 s on 16 vCPUs (Intel Xeon).", "RPBE single points on 6 structures in our DFT code, with a search for lower electronic states (119 atoms): 150 s on 16 vCPUs (AMD EPYC).", "HSE06-D3(BJ) single points on 6 structures in our DFT code, with a search for lower electronic states (119 atoms): 126 s on one H100.", "ωB97M-V single points on 6 structures in our DFT code, with a search for lower electronic states (119 atoms): 195 s on one H100.", "r²SCAN+rVV10 force constants by finite differences in our DFT code, 7 runs (115 to 119 atoms): 373 to 906 s each on 16 vCPUs (AMD EPYC, Intel Xeon).", "r²SCAN+rVV10 force constants by finite differences in our DFT code, 2 runs (3 to 4 atoms): 48 to 62 s each on 8 vCPUs (AMD EPYC).", "single points of a molecule or a capped cluster in HSE06-D3(BJ), ωB97M-V, r²SCAN+rVV10, in a triple-zeta basis, in our DFT code, 8 runs (3 to 10 atoms): 4 to 9 s each on 8 vCPUs (AMD EPYC 9755, Intel Xeon).", "CCSD(T) of a molecule or a capped cluster in a triple-zeta basis, with MP2 in a quadruple-zeta one, in our DFT code, 8 runs (3 to 10 atoms): 5 to 27 s each on 8 vCPUs (AMD EPYC 9755, Intel Xeon)."]}